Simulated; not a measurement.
{"formula": "Gd3Mg3HgIn2", "space_group": "P-62m", "property": "magnetic ground state among collinear orders", "method": {"name": "r²SCAN", "program": "dft", "known_error": "On compounds whose moments are Gd's in our tests, it told rightly whether a magnet has a net moment or is an antiferromagnet in 74 of 88, and gave a net moment to 14 of the 68 antiferromagnets. Its competing phases and elements may have used any of our builds. Put on one zero, their energies agreed within 0.13 meV per atom in nine of ten, but about one magnetic run in fifty ended in another state."}, "notes": ["The moments are spins alone, and a site's is that within a sphere whose radius is about 0.4 of its atom's shortest bond.", "The values with spin–orbit coupling rest on a further run, with no atom moved and the spins started along c. All the others leave it out.", "r²SCAN can choose the wrong magnetic order in a metal."], "caution": "Some of these results are doubtful; see the notes after them.", "values": {"magnetic_order": "antiferromagnetic", "kind_of_order_is_decided_in_this_method": false, "net_moment_μB_per_formula_unit": 0.0, "site_moments_μB": {"Gd": [7.2, -7.2], "In": [0.06, -0.06, 0.02, -0.02]}, "with_spin_orbit": {"sizes_of_spin_moments_μB": {"Gd": 7.17}}, "without_it_on_the_same_k_points": {"sizes_of_spin_moments_μB": {"Gd": 7.2}}, "list_of_orders": [{"order": "the ground state's order (spins opposed in 1/3 of the Gd–Gd pairs at 3.92 Å, none at 4.65 Å and 2/3 at 5.48 Å)", "energy_meV_per_magnetic_atom": -32}, {"order": "spins opposed in 2/3 of the Gd–Gd pairs at 3.92 Å, none at 4.65 Å and 2/3 at 5.48 Å", "energy_meV_per_magnetic_atom": -30}, {"order": "spins opposed in 2/3 of the Gd–Gd pairs at 3.92 Å, all at 4.65 Å and none at 5.48 Å", "energy_meV_per_magnetic_atom": -27}, {"order": "spins opposed in 1/3 of the Gd–Gd pairs at 3.92 Å, all at 4.65 Å and 2/3 at 5.48 Å", "energy_meV_per_magnetic_atom": -27}, {"order": "parallel spins", "energy_meV_per_magnetic_atom": 0}]}, "structure": {"cell": {"a": 7.554, "c": 4.639}, "sites": [["Gd", "3f", 0.4186, 0, 0], ["Mg", "3g", 0.7614, 0, 0.5], ["Hg", "1a", 0, 0, 0], ["In", "2d", "1/3", "2/3", 0.5]], "relaxed_in": "r²SCAN", "starting_structure": "a calculated one from the Open Quantum Materials Database"}, "ground_state": {"method": "r²SCAN", "program": "dft", "energy_above_hull_meV_per_atom": 0}, "notes_on_the_results": {"notes": ["By their coarse meshes of k-points, the list's energies can be several meV off.", "The magnetic order is undecided, since the lowest states are too close to rank with confidence. One of them has a net moment of 7.2 μB per formula unit, and the values are for another. Spins are opposed in 1/3 of the Gd–Gd pairs at 3.92 Å and in none at 4.64 Å. The spins form (102) layers 1.1 Å apart, two up and two down.", "This is the lowest state found from eight collinear starts. The list's distances and energies, per Gd, are from rougher runs with fewer k-points, on the structure relaxed from parallel spins. With the two compared states relaxed and with the full k-points, this state lies 31 meV per Gd below parallel spins. The list leaves out further states, from −27 up.", "In its magnetic order, a distortion shifts atoms by up to 0.01 Å, which is averaged out in the structure that is given."]}}